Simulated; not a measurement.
{"formula": "Sr4As3", "space_group": "I-43d", "property": "relaxed structure and formation energy", "method": {"name": "r²SCAN+rVV10", "program": "dft"}, "notes": ["A learned potential took the relaxation's first steps, and DFT finished it. No distortion of lower symmetry was looked for, except any that an order of spins or orbitals brings, so the crystal may be unstable against one.", "The hull is built from a list of measured and predicted phases of these elements, in the same method. Most of those were relaxed by a learned potential and then loosely by DFT, which in a few left the potential's cell as it was.", "The states at the Fermi level are averaged over about 0.1 eV.", "The formation energy is relative to fcc Sr (ferromagnetic in r²SCAN+rVV10, unlike the real metal; the moments lower that metal by about 8 meV per Sr atom) and grey As."], "structure": {"cell": {"a": 9.413}, "sites": [["Sr", "16c", 0.0703, 0.0703, 0.0703], ["As", "12a", 0.375, 0, 0.25]], "relaxed_in": "r²SCAN+rVV10", "before_relaxation": {"source": "a calculated one from the Alexandria database", "space_group": "I-43d", "cell": {"a": 9.505}, "sites": [["Sr", "16c", 0.069, 0.069, 0.069], ["As", "12a", 0.375, 0, 0.25]]}}, "values": {"formation_energy_eV_per_atom": -1.322, "energy_above_hull_meV_per_atom": 44, "cohesive_energy_eV_per_atom": 3.74, "band_gap_eV": 0.0, "states_at_fermi_level_per_eV_per_atom": 0.89, "unenhanced_sommerfeld_coefficient_mJ_per_K2_per_mol_of_atoms": 2.09, "density_g_per_cm3": 4.58, "volume_Å3_per_atom": 29.79, "magnetic_order": "none", "dimensions_of_bonding": 3, "is_polar": false, "nearest_neighbours_Å": {"Sr–As": 3.13}, "neighbours": {"Sr": "6 As (3 at 3.13 and 3 at 3.39 Å) [SrAs₆ octahedron, angles 81 to 107°]", "As": "8 Sr (4 at 3.13 and 4 at 3.39 Å)"}, "shortest_distances_of_other_pairs_Å": {"Sr–Sr": 3.63}, "lowest_mixture_of_other_formulas": [{"formula": "Sr5As4", "space_group": "Cmce", "share_of_atoms": 0.643, "formation_energy_eV_per_atom": -1.361, "structure_is_by_analogy": true}, {"formula": "Sr3As2", "space_group": "Pnma", "share_of_atoms": 0.357, "formation_energy_eV_per_atom": -1.357, "structure_is_by_analogy": true}], "energy_above_that_mixture_meV_per_atom": 38}, "measured": ["Measured on Sr4As3 (Pbam): volume 30.46 Å³/atom (diffraction)."], "notes_on_the_results": {"notes": ["Through its 6 As, Sr shares faces with 5 Sr, edges with 6 Sr, and corners with 15 Sr (Sr–As–Sr 131 to 161°).", "The crystal lies 44 meV per atom above another structure of this formula, a measured one (COD 8103902) in space group Pbam. That structure has a formation energy of −1.366 eV per atom and 30.4 Å³ per atom, and is listed with 56 atoms in its primitive cell. On its own mesh of k-points, that structure's gap is 0.8 eV in r²SCAN+rVV10 (a full calculation, which looks between those k-points, may find it up to 1 eV narrower, or closed).", "The relaxed crystal is itself among the listed phases, one built by analogy with a form of Eu₄As₃.", "No lower state came from starting with parallel or opposed spins."], "on_the_method": {"known_error": "On compounds with a large volume per atom in our tests, it missed measured formation enthalpies by 0.06 eV per atom and volumes by 1.7% on average. Its competing phases and elements may have used any of our builds. Put on one zero, their energies agreed within 0.13 meV per atom in nine of ten, but about one magnetic run in fifty ended in another state."}}, "run_times": {"relaxation_and_ground_state": ["The learned potential PET-MAD, first guess at the structure, which DFT may not use (14 atoms): 13 s on 4 vCPUs (AMD EPYC).", "r²SCAN+rVV10 single point, 5 runs (14 atoms): from 12 s (3×3×3 k-mesh, spin-polarised) to 32 s (6×6×6 k-mesh) on 4 vCPUs, summing to 1.9 min.", "r²SCAN+rVV10 single point, 6 runs (spin-polarised, light settings): from 6 s (14 atoms, 5×5×5 k-mesh) to 66 s (28 atoms, 54 k-points) on 16 vCPUs, summing to 3.0 min.", "r²SCAN+rVV10 relaxation (14 atoms, 5×5×5 k-mesh, 4 steps): 6 s on 16 vCPUs (AMD EPYC).", "r²SCAN+rVV10 single point with band energies, 2 runs (14 atoms, 5×5×5 k-mesh, bands at 29 k-points): 10 to 18 s each on 16 vCPUs.", "Together these used 65 vCPU-minutes."]}}